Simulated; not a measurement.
{"formula": "CsNpSnSe3", "space_group": "P2_1/m", "property": "effective masses", "method": {"name": "r²SCAN+rVV10 without spin–orbit coupling or phonons, as the bare bands' conductivity masses, averaged over each edge's carriers at 300 K", "program": "The DFT code and BoltzTraP2 26.3.1", "known_error": "We have no test on magnets or on f bands, whose masses depend strongly on the functional."}, "notes": ["A carrier's mass is the harmonic mean over directions.", "The distance to the next band is the least at one k-point, among the states within 0.1 eV of the edge.", "A density-of-states mass is that of one band with both spins which would hold as many carriers.", "The moments are held in their order, which a real crystal may have lost at 300 K. Another order, even of nearly the same energy, can halve or double a heavy mass.", "Values are capped at 50 mₑ. A heavier mass is only rough, and the interpolation's noise can make it far too light.", "In reality an actinide's 5f bands are much changed by spin–orbit coupling and by correlation, which are left out, so the figures for any edge that is made of them are only a rough guide.", "Coordinates of k are in the reciprocal axes of the conventional cell.", "The remaining notes are on the crystal's structure and ground state.", "A partly filled 5f shell has several states in r²SCAN, and a calculation can end in one that is up to 0.1 eV per atom above the lowest, with another gap and another ranking of the magnetic orders.", "The ground state's moments on neptunium are the spins alone, without the orbital moments that spin–orbit coupling brings. The real moments on neptunium, and their order, may be quite different, or they may vanish.", "r²SCAN puts the filled 5f levels of neptunium too high and the empty ones too low, so the real gap may be much wider than r²SCAN's.", "The ground state's two gaps alone don't show whether spin–orbit coupling has inverted the bands.", "With spin–orbit coupling a gap in r²SCAN+rVV10 is usually too narrow, unless the bands are inverted, so it needn't be nearer the real one than the gap without.", "r²SCAN+rVV10 can choose the wrong magnetic order, or give one to a crystal that really has none."], "caution": "Some of these results are doubtful; see the notes after them.", "values": {"electron_mass_mₑ": 0.44, "electron_masses_by_direction_mₑ": {"along b": 0.17, "at 8° from a": 1.2, "at 8° from the normal to the ab plane": 4.1}, "electron_density_of_states_mass_mₑ": 0.55, "effective_density_of_conduction_states_at_300_K_per_cm3": 1e+19, "conduction_bottom_at": "Γ", "distance_to_the_next_conduction_band_of_its_spin_eV": 0.58, "distance_to_the_conduction_bottom_of_the_other_spin_eV": 0.06, "hole_mass_mₑ": 0.91, "hole_masses_by_direction_mₑ": {"along b": 0.31, "at 15° from [101]": 27, "along [10−1]": "over 50"}, "hole_density_of_states_mass_mₑ": 1.9, "effective_density_of_valence_states_at_300_K_per_cm3": 6.6e+19, "valence_top_at": "zone-boundary point k = (0, 0, 0.5)", "distance_to_the_next_valence_band_of_its_spin_eV": 0.05, "distance_to_the_valence_top_of_the_other_spin_eV": 0.93}, "structure": {"cell": {"a": 9.194, "b": 4.243, "c": 11.608, "beta": 109.53}, "sites": [["Cs", "2e", 0.231, 0.25, 0.2704], ["Np", "2e", 0.6397, 0.25, 0.1534], ["Sn", "2e", 0.1367, 0.25, 0.5605], ["Se", "2e", 0.1194, 0.25, 0.7825], ["Se", "2e", 0.5921, 0.25, 0.8939], ["Se", "2e", 0.66, 0.25, 0.4165]], "relaxed_in": "r²SCAN+rVV10", "starting_structure": "a calculated one from the Alexandria database"}, "ground_state": {"method": "r²SCAN+rVV10", "program": "dft", "energy_above_hull_meV_per_atom": 20, "magnetic_order": "ferromagnetic", "kind_of_order_is_decided_in_this_method": false}, "notes_on_the_results": {"notes": ["Holes, whose edge lies at the zone-boundary point k = (0, 0, 0.5): 0.31 mₑ along b, 26.8 at 15° from [101] and 89 along [10−1], with a harmonic mean of 0.91. Their density-of-states mass, that of one band with both spins which would hold as many carriers as all their valleys do, is 1.90 mₑ. At the edge's own wavevector, the next band of its spin lies 0.11 eV lower. Among the states within 0.1 eV of the edge, that vertical distance falls to about 0.05 eV. The other spin's edge lies about 0.93 eV lower.", "The gap of these bands, 0.34 eV, is well under HSE06's, 1.20, so a light band's mass is probably too light.", "The remaining notes are on the crystal's structure and ground state.", "The magnetic order is undecided, since an order that lay near or below parallel spins in rougher runs has no final run on this structure."]}, "run_times": {"this_property": ["r²SCAN+rVV10 single point with band energies, 6 runs (12 atoms, 96 k-points, spin-polarised): from 1.9 min (bands at 102 k-points) to 8.8 min (bands at 320 k-points) on 16 vCPUs, summing to 30 min.", "BoltzTraP2, band interpolation and Boltzmann transport (12 atoms, 5 bands, 590 irreducible k-points): 35 s on 4 vCPUs (AMD EPYC).", "Together these used 8.2 vCPU-hours."]}}